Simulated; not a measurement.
{"formula": "NaCaPaS4", "space_group": "Imma", "property": "spin–orbit splittings at the band edges", "method": {"name": "r²SCAN with spin–orbit coupling", "program": "dft", "known_error": "In our tests on 11 semiconductors with no atom heavier than tellurium, r²SCAN's split-off energies were typically 5% under the measured ones (in Carrier and Wei, arXiv:cond-mat/0403409), while its gaps are usually too narrow, and its spin splittings have had only one test against measurement (Sakano et al., arXiv:1205.3005)."}, "notes": ["The bands, and so the gap, were made self-consistent with spin–orbit coupling, with no atom moved.", "The crystal has an inversion, which with time reversal keeps every level twofold, so no band's spins are split.", "Coordinates of k are in the reciprocal axes of the conventional cell.", "The remaining notes are on the crystal's structure and ground state.", "Few compounds of Pa have been made, so a missing competing phase is likelier than usual.", "The gap in r²SCAN+rVV10 is typically 20 to 30% too narrow, by our tests.", "With spin–orbit coupling a gap in r²SCAN+rVV10 is usually too narrow, so it needn't be nearer the real one than the gap without."], "values": {"r²SCAN_gap_without_the_coupling_eV": 1.94, "r²SCAN_gap_with_the_coupling_eV": 1.73, "valence_top_at": "zone-boundary point k = (0, 0, 1)", "conduction_bottom_at": "zone-boundary point k = (0, 0, 1)", "valence_spin_splitting_meV": 0, "valence_spin_splitting_coefficient_α_eV_Å": 0, "conduction_spin_splitting_meV": 0, "conduction_spin_splitting_coefficient_α_eV_Å": 0}, "structure": {"cell": {"a": 8.107, "b": 8.252, "c": 11.354}, "sites": [["Na", "4e", 0, 0.25, 0.6378], ["Ca", "4c", 0.25, 0.25, 0.25], ["Pa", "4a", 0, 0, 0], ["S", "8h", 0, 0.0181, 0.2262], ["S", "8i", 0.2152, 0.25, 0.0001]], "relaxed_in": "r²SCAN+rVV10", "starting_structure": "a calculated one from the Alexandria database"}, "ground_state": {"method": "r²SCAN+rVV10", "program": "dft", "energy_above_hull_meV_per_atom": 55, "magnetic_order": "none"}, "notes_on_the_results": {"notes": ["Without the coupling, neither edge is a threefold level that lies clear of the other bands, so no split-off energy is given."]}, "run_times": {"this_property": ["r²SCAN single point, 2 runs (14 atoms): 15 s (3×3×3 k-mesh) and 20 s (5×5×5 k-mesh) on 4 vCPUs.", "r²SCAN single point with band energies (14 atoms, 3×3×3 k-mesh, bands at 55 k-points): 10 s on 16 vCPUs (AMD EPYC).", "r²SCAN single point with band energies, 2 runs (14 atoms, 3×3×3 k-mesh): 16 s (bands at 17 k-points) and 20 s (bands at 29 k-points) on 4 vCPUs (AMD EPYC).", "r²SCAN+SOC single point with band energies (14 atoms, 3×3×3 k-mesh, with a search for the band edges over many further k-points): 17 s on 16 vCPUs (Intel Xeon).", "Together these used 12 vCPU-minutes."]}}